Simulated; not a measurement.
{"conductor": "Os2Al3 (Os2Al3 type)", "space_group": "I4/mmm (139)", "shape": "a free-standing (101) film with both faces ending in Al that, as cut, lies 0.59 Å above the next layer, of Al", "atoms_in_the_bare_cut's_repeat": "Al31Os20", "nominal_thickness_nm_at_r²SCAN's_lattice": 3.09, "series": ["The (101) films of Os2Al3 (Os2Al3 type) with both faces ending in Al that, as cut, lies 0.59 Å above the next layer, of Al", "Conductors' bare films of about 3 nm in thickness"], "about": "The ballistic conductance counts the channels that are open along the current, with the atoms at rest. It's the most that this perfect periodic structure could pass, with ideal contacts, and isn't a resistivity: a real line conducts far less once it's longer than a mean free path, and roughness can scatter its surface's states most.", "method": "Plane-wave PAW DFT in VASP, in r²SCAN, PBEsol, RPBE and PBEsol+SOC, at 450 eV, with the datasets Al and Os, about 15 Å of vacuum and no dipole correction. The structure is r²SCAN's, and in PBEsol and RPBE it's scaled evenly to that method's own bulk volume, without being relaxed again. PBEsol+SOC adds spin–orbit coupling to PBEsol's converged potential from a run with no spin, without further self-consistency. The self-consistent run, which gives the work function, has a Gaussian smearing of 0.06 eV, and k-points that span 60 Å or more. In its fixed potential we took the bands and their slopes at 120 k-points in r²SCAN. Our own script then continued each level linearly across its cell of that mesh, found the chemical potential at 300 K, and averaged the number of open channels over the electrons' energies. The bulk's values are calculated likewise, along the same direction. The nominal thickness is that of a layer that holds the conductor's atoms at the bulk's mean volume for an atom. The excess energy is at 0 K, over as much of the bulk crystal as its atoms make, with the rest as Al metal. That is a lower bound, as the conductor may form a richer compound before it can stand beside that element. 1 fΩ m² is 10⁻¹⁵ Ω m², and one quantum is 77.5 µS.", "structure_found_by": "It's a flat cut through the crystal. It keeps r²SCAN's bulk lattice along its plane, in the shortest repeat. PBEsol relaxed all its atoms, both as cut and from a shaken start with no symmetry. The shaken one ended no lower, to within 13 meV, so r²SCAN then relaxed the other. Longer repeats and other packings weren't searched, so it needn't be the lowest form, and a real film might reconstruct or break up. r²SCAN's relaxation has 0.1 eV of smearing, and k-points that span 40 Å or more. With those it also tried a start with parallel moments and one with mixed signs. The cell is 0.025 eV lower with moments, so it was relaxed again with them, and the other methods start from those. Each method's final run also started from larger moments, whose state is taken, with no further relaxation, if it's over 3 meV lower. Another magnetic order may be lower still.", "tests": "Our sums gave free electrons' exact conductance within 1% in one, two and three dimensions, but they can miscount at a node or a small gap, usually upwards, unless the mesh there is very fine. Several metals' bulk conductances are within about 1% of those that a second code, our DFT code, gave by another method, and CoSi's and CuAl2's within 3%. A finer mesh moved most tested bulks' by at most about 1%. In seven films, of Cu, Ru, Mo, NiAl, MoP, CoSi and NbAs, a cutoff of 600 eV, 5 Å more vacuum, denser k-points or a finer mesh for the bands moved r²SCAN's conductance by at most 1.1%, its excess energy by 0.4% and its work function by 0.03 eV (0.7%). ", "lab_check": "The conductance hasn't been checked against measurements. The work functions missed our check, on 24 clean faces of ten elements, in films of 1.5 nm or more, against Derry, Kern and Worth's recommended values (as arXiv:1902.07811 quotes them). On average r²SCAN's were 0.28 eV (5.9%) off, PBEsol's 0.20 eV (4.2%) and RPBE's 0.41 eV (8.7%), mostly too low, where our mark was 5%. Their changes between faces were 38 to 43% off, against a mark of 35%, though about 89% had the right sign.", "doubts": ["Some of these results are doubtful; see the notes after them."], "results": {"r²SCAN": {"ballistic_conductance_along": {"[010]": {"in_quanta_of_2e2_over_h_per_nm_of_width": 17.6, "per_area_of_the_cross_section_per_fOhm_m2": 0.441, "the_bulk's_per_fOhm_m2": 0.534, "over_the_bulk's": 0.826, "quanta_with_the_chemical_potential_shifted_by_eV": {"-0.2": 26.3, "-0.1": 20.7, "+0.1": 18.3, "+0.2": 18.0}, "percent_in_the_up_spin": 53, "conductivity_over_the_bulk's_if_all_states_had_one_lifetime": 0.671}, "[1-1-1]": {"in_quanta_of_2e2_over_h_per_nm_of_width": 7.45, "per_area_of_the_cross_section_per_fOhm_m2": 0.187, "the_bulk's_per_fOhm_m2": 0.3, "over_the_bulk's": 0.622, "quanta_with_the_chemical_potential_shifted_by_eV": {"-0.2": 10.1, "-0.1": 8.09, "+0.1": 7.84, "+0.2": 7.32}, "percent_in_the_up_spin": 51, "conductivity_over_the_bulk's_if_all_states_had_one_lifetime": 0.456}}, "density_of_states_at_the_chemical_potential_per_eV_and_atom_of_the_conductor": 0.259, "the_bulk's_density_of_states": 0.296, "work_function_eV": 3.93, "excess_energy_eV_per_atom": 0.101, "excess_energy_per_nominal_surface_J_m2": 1.83, "moments_in_the_atoms'_spheres_muB": {"least": 0.0, "most": 0.37, "sum": 0.88}}, "PBEsol": {"lengths_scaled_by": 0.9995, "ballistic_conductance_along": {"[010]": {"in_quanta_of_2e2_over_h_per_nm_of_width": 20.9, "per_area_of_the_cross_section_per_fOhm_m2": 0.523, "the_bulk's_per_fOhm_m2": 0.558, "over_the_bulk's": 0.938, "quanta_with_the_chemical_potential_shifted_by_eV": {"-0.2": 26.9, "-0.1": 22.9, "+0.1": 20.3, "+0.2": 16.9}, "conductivity_over_the_bulk's_if_all_states_had_one_lifetime": 0.732}, "[1-1-1]": {"in_quanta_of_2e2_over_h_per_nm_of_width": 8.58, "per_area_of_the_cross_section_per_fOhm_m2": 0.215, "the_bulk's_per_fOhm_m2": 0.31, "over_the_bulk's": 0.693, "quanta_with_the_chemical_potential_shifted_by_eV": {"-0.2": 11.0, "-0.1": 9.3, "+0.1": 8.25, "+0.2": 7.26}, "conductivity_over_the_bulk's_if_all_states_had_one_lifetime": 0.485}}, "density_of_states_at_the_chemical_potential_per_eV_and_atom_of_the_conductor": 0.362, "the_bulk's_density_of_states": 0.339, "work_function_eV": 3.99, "excess_energy_eV_per_atom": 0.104, "excess_energy_per_nominal_surface_J_m2": 1.89, "moments_in_the_atoms'_spheres_muB": "none"}, "RPBE": {"lengths_scaled_by": 1.0121, "ballistic_conductance_along": {"[010]": {"in_quanta_of_2e2_over_h_per_nm_of_width": 19.4, "per_area_of_the_cross_section_per_fOhm_m2": 0.479, "the_bulk's_per_fOhm_m2": 0.537, "over_the_bulk's": 0.893, "quanta_with_the_chemical_potential_shifted_by_eV": {"-0.2": 27.6, "-0.1": 22.6, "+0.1": 19.5, "+0.2": 16.7}, "percent_in_the_up_spin": 50, "conductivity_over_the_bulk's_if_all_states_had_one_lifetime": 0.695}, "[1-1-1]": {"in_quanta_of_2e2_over_h_per_nm_of_width": 8.16, "per_area_of_the_cross_section_per_fOhm_m2": 0.202, "the_bulk's_per_fOhm_m2": 0.299, "over_the_bulk's": 0.675, "quanta_with_the_chemical_potential_shifted_by_eV": {"-0.2": 11.1, "-0.1": 8.99, "+0.1": 8.09, "+0.2": 7.04}, "percent_in_the_up_spin": 49, "conductivity_over_the_bulk's_if_all_states_had_one_lifetime": 0.47}}, "density_of_states_at_the_chemical_potential_per_eV_and_atom_of_the_conductor": 0.353, "the_bulk's_density_of_states": 0.349, "work_function_eV": 3.86, "excess_energy_eV_per_atom": 0.088, "excess_energy_per_nominal_surface_J_m2": 1.57, "moments_in_the_atoms'_spheres_muB": {"least": 0.0, "most": 0.19, "sum": 0.48}}, "PBEsol+SOC": {"lengths_scaled_by": 0.9995, "ballistic_conductance_along": {"[010]": {"in_quanta_of_2e2_over_h_per_nm_of_width": 20.9, "per_area_of_the_cross_section_per_fOhm_m2": 0.524, "the_bulk's_per_fOhm_m2": 0.565, "over_the_bulk's": 0.927, "quanta_with_the_chemical_potential_shifted_by_eV": {"-0.2": 27.4, "-0.1": 23.1, "+0.1": 18.7, "+0.2": 15.4}, "conductivity_over_the_bulk's_if_all_states_had_one_lifetime": 0.746}, "[1-1-1]": {"in_quanta_of_2e2_over_h_per_nm_of_width": 7.44, "per_area_of_the_cross_section_per_fOhm_m2": 0.186, "the_bulk's_per_fOhm_m2": 0.288, "over_the_bulk's": 0.646, "quanta_with_the_chemical_potential_shifted_by_eV": {"-0.2": 11.5, "-0.1": 8.5, "+0.1": 6.42, "+0.2": 5.05}, "conductivity_over_the_bulk's_if_all_states_had_one_lifetime": 0.427}}, "density_of_states_at_the_chemical_potential_per_eV_and_atom_of_the_conductor": 0.397, "the_bulk's_density_of_states": 0.395}}, "agreement_on_the_conductance_per_area": {"[010]": {"range_across_methods_as_percent_of_their_mean": 17, "it_is": "below the bulk's in every method"}, "[1-1-1]": {"range_across_methods_as_percent_of_their_mean": 14, "it_is": "below the bulk's in every method"}}, "inside_the_film": {"about": "In r²SCAN. The shares of the conductance along [010] weigh each state by its projections on the atoms' spheres, which favour d orbitals.", "layers": 51, "spacings_of_the_top_layers_in_the_bulk_and_here_A": [[0.594, 0.311], [0.599, 0.594], [0.648, 0.533]], "percent_of_the_conductance_by_layer_from_the_top": [["Al", 0.3], ["Al", 0.7], ["Os", 5.7], ["Os", 3.1], ["Al", 0.4], ["Al", 0.2], ["Al", 0.4], ["Os", 4.3], ["Os", 4.0], ["Al", 0.4], ["Al", 0.2], ["Al", 0.4], ["Os", 4.1], ["Os", 4.3], ["Al", 0.4], ["Al", 0.2], ["Al", 0.4], ["Os", 4.4], ["Os", 4.7], ["Al", 0.4], ["Al", 0.2], ["Al", 0.4], ["Os", 4.9], ["Os", 4.8], ["Al", 0.4], ["Al", 0.2], ["Al", 0.4], ["Os", 4.8], ["Os", 5.0], ["Al", 0.4], ["Al", 0.2], ["Al", 0.4], ["Os", 4.7], ["Os", 4.4], ["Al", 0.4], ["Al", 0.2], ["Al", 0.4], ["Os", 4.3], ["Os", 4.1], ["Al", 0.4], ["Al", 0.2], ["Al", 0.4], ["Os", 4.0], ["Os", 4.3], ["Al", 0.4], ["Al", 0.2], ["Al", 0.4], ["Os", 3.1], ["Os", 5.7], ["Al", 0.7], ["Al", 0.3]], "surface_states": {"about": "States with over three quarters of their weight within 5 Å of the outermost atoms. We haven't tested which of them are topological.", "percent_of_the_conductance": 7, "percent_of_the_atoms_that_lie_there": 35}}, "structure_in_r²SCAN": {"repeat_A": [[3.1062, 0.0, 0.0], [1.5531, 7.2484, 0.0]], "currents'_directions": {"[010]": [1.0, 0.0, 0.0], "[1-1-1]": [0.21, 0.978, 0.0]}, "atoms_A": [["Al", 3.106, 6.508, 7.802], ["Al", 1.553, 2.297, 8.113], ["Os", 1.553, 4.79, 8.708], ["Os", 3.106, 0.644, 9.241], ["Al", 3.106, 3.27, 9.967], ["Al", 3.106, 5.996, 10.529], ["Al", 1.553, 1.438, 11.118], ["Os", 1.553, 4.182, 11.727], ["Os", 1.553, 7.123, 12.341], ["Al", 3.106, 2.611, 12.96], ["Al", 3.106, 5.318, 13.569], ["Al", 1.553, 0.781, 14.14], ["Os", 1.553, 3.503, 14.739], ["Os", 1.553, 6.475, 15.387], ["Al", 3.106, 1.942, 15.988], ["Al", 3.106, 4.656, 16.578], ["Al", 1.553, 0.115, 17.178], ["Os", 1.553, 2.84, 17.771], ["Os", 1.553, 5.801, 18.421], ["Al", 3.106, 1.282, 19.021], ["Al", 3.106, 3.991, 19.613], ["Al", 3.106, 6.701, 20.208], ["Os", 1.553, 2.182, 20.807], ["Os", 1.553, 5.14, 21.456], ["Al", 3.106, 0.618, 22.055], ["Al", 3.106, 3.328, 22.65], ["Al", 3.106, 6.038, 23.245], ["Os", 1.553, 1.515, 23.844], ["Os", 1.553, 4.473, 24.493], ["Al", 0.0, -0.045, 25.092], ["Al", 3.106, 2.664, 25.687], ["Al", 3.106, 5.373, 26.279], ["Os", 1.553, 0.854, 26.879], ["Os", 1.553, 3.815, 27.529], ["Al", 1.553, 6.54, 28.122], ["Al", 3.106, 2.0, 28.722], ["Al", 3.106, 4.714, 29.312], ["Os", 1.553, 0.18, 29.913], ["Os", 1.553, 3.153, 30.561], ["Al", 1.553, 5.874, 31.16], ["Al", 3.106, 1.337, 31.731], ["Al", 3.106, 4.044, 32.34], ["Os", 3.106, 6.78, 32.959], ["Os", 1.553, 2.473, 33.573], ["Al", 1.553, 5.217, 34.182], ["Al", 3.106, 0.66, 34.771], ["Al", 3.106, 3.385, 35.333], ["Os", 3.106, 6.011, 36.059], ["Os", 1.553, 1.866, 36.592], ["Al", 1.553, 4.359, 37.187], ["Al", 0.0, 0.147, 37.498]], "their_moments_muB": [0.0, 0.01, 0.36, 0.01, 0.0, 0.0, 0.0, 0.04, 0.0, 0.0, 0.0, 0.0, 0.01, 0.0, 0.0, 0.0, 0.0, 0.0, 0.0, 0.0, 0.0, 0.0, 0.0, 0.0, 0.0, 0.0, 0.0, 0.0, 0.0, 0.0, 0.0, 0.0, 0.0, 0.0, 0.0, 0.0, 0.0, 0.0, 0.01, 0.0, 0.0, 0.0, 0.0, 0.04, 0.0, 0.0, 0.0, 0.01, 0.36, 0.01, 0.0]}, "notes_on_the_results": {"doubts": ["It has moments in r²SCAN, unlike the bulk in these runs. r²SCAN tends to overestimate a metal's moments, so they may be too large or spurious.", "The methods differ by over half on the largest moment, which is part of their spread.", "PBEsol's state has some spin, which PBEsol+SOC leaves out, so their difference needn't have the size, or even the sign, of spin–orbit coupling's own effect."]}, "run_times": ["r²SCAN relaxation of a bulk crystal, in VASP, 4 runs (1 to 5 atoms): 12 to 587 s each on 16 vCPUs (AMD EPYC, Intel Xeon).", "r²SCAN bands of a bulk crystal, in VASP (5 atoms): 2,963 s on 32 vCPUs (AMD EPYC).", "PBEsol relaxation of a bulk crystal, in VASP, 4 runs (1 to 5 atoms): 6 to 147 s each on 16 vCPUs (AMD EPYC).", "PBEsol bands of a bulk crystal, in VASP (5 atoms): 611 s on 32 vCPUs (AMD EPYC).", "RPBE relaxation of a bulk crystal, in VASP, 4 runs (1 to 5 atoms): 6 to 230 s each on 16 vCPUs (AMD EPYC).", "RPBE bands of a bulk crystal, in VASP (5 atoms): 566 s on 32 vCPUs (AMD EPYC).", "PBEsol bands with spin–orbit coupling of a bulk crystal, in VASP (5 atoms): 3,142 s on 32 vCPUs (Intel Xeon).", "PBEsol relaxation of a film, in VASP, 2 runs (51 atoms): 2,567 to 4,652 s each on 32 vCPUs (AMD EPYC).", "r²SCAN relaxation of a film, in VASP, 2 runs (51 atoms): 5,301 to 14,750 s each on 32 vCPUs (AMD EPYC).", "r²SCAN single point of a film, in VASP, 3 runs (51 atoms): 9,229 to 10,641 s each on 32 vCPUs (AMD EPYC).", "r²SCAN bands of a film, in VASP (51 atoms): 31,481 s on 32 vCPUs (Intel Xeon).", "r²SCAN single point of a bulk crystal, in VASP, 2 runs (1 to 5 atoms): 20 to 1,737 s each on 16 vCPUs (AMD EPYC, Intel Xeon).", "PBEsol bands of a film, in VASP (51 atoms): 11,777 s on 32 vCPUs (AMD EPYC).", "PBEsol single point of a film, in VASP (51 atoms): 6,234 s on 32 vCPUs (AMD EPYC).", "PBEsol single point of a bulk crystal, in VASP, 2 runs (1 to 5 atoms): 5 to 833 s each on 16 vCPUs (AMD EPYC).", "RPBE bands of a film, in VASP (51 atoms): 8,186 s on 32 vCPUs (Intel Xeon).", "RPBE single point of a film, in VASP (51 atoms): 5,327 s on 32 vCPUs (AMD EPYC).", "RPBE single point of a bulk crystal, in VASP, 2 runs (1 to 5 atoms): 37 to 1,026 s each on 16 vCPUs (AMD EPYC).", "PBEsol bands with spin–orbit coupling of a film, in VASP (51 atoms): 14,491 s on 32 vCPUs (AMD EPYC)."]}